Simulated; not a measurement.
{"material": "GaN with Gd on 8.33% of the cation sites, as a (0001) film at -1% biaxial strain", "wanted": "its permittivity, stiffness and piezoelectric constants", "series": ["GaN with 4 X on cation sites, in a cell of 48 formula units, as a film at -1% strain: the element X changes", "GaN with 4 Gd on cation sites, in a cell of 48 formula units, as a film: the strain changes", "GaN with n Gd on cation sites, in a cell of 48 formula units, as a film at -1% strain: the number n changes"], "method": "Plane-wave PAW DFT in our DFT code, at 0 K, in a neutral periodic cell of 48 formula units, Ga44Gd4N48, with a smooth cutoff centred at 570 eV (510 in HSE06). Structures were searched with the learned potential PET-MAD, and relaxed on the forces of r²SCAN+rVV10. The cations are in one fixed quasi-random arrangement. The film is a bulk cell with no surfaces, whose plane is held at this strain from the same composition's stress-free wurtzite phase (positive is tensile). Its height is free. The 4f shell of Gd is held in the core. Values in r²SCAN, PBEsol and LDA are each relaxed again in that functional, on its own lattice. Gaps are between the last filled and the first empty level on four k-points that include Γ, after a search for lower electronic states, and HSE06's are on the r²SCAN+rVV10 structures. Optical permittivities and Born charges are by perturbation theory, on k-points that our DFT code refines. The ions' harmonic response, the stiffness and the Berry phases are by finite differences on a shifted 2×2×2 k-mesh.", "definitions": "Permittivities are relative and at fixed strain, stiffnesses are at fixed field, and piezoelectric constants are the proper ones. All are those of one domain, with no part from moving walls, hopping defects or a change of phase. Axis 3 is c, from a cation to the anion that it bonds along c, and the tensors are averaged about it. d33f = e33/C33 and e31f = e31 − e33·C13/C33 are a clamped film's, kt² = e33²/(e33² + ε₀·ε33·C33), and the sound speed is the longitudinal one at open circuit. Stiffnesses are the slopes of the stress in the strained state, and C13 is that of σ3. The effective polar frequency is that at which one vibration with all the Born charges' strength would give the ions' part of the permittivity. The shifts are means along axis 3, for a field or a strain along it, and linearity is tested only there. Coordinations are Hoppe's effective ones.", "known_errors": ["Mean errors of r²SCAN+rVV10 against measurements at room temperature, with marks that were set beforehand: undoped wurtzites' stiffness, 5% on 15 values (mark 10%); undoped wurtzites' piezoelectric constants, 17% on 6 values (mark 20%); undoped wurtzites' static permittivity, 8% on 5 values (mark 15%); d33 in wurtzite alloys other than AlScN, 57% on 4 values (mark 30%), which misses; their gain in d33, 37% on 6 changes with doping (mark 50%); wurtzites' optical permittivity, 12% on 11 values (mark 10%) and 37% on 5 changes with doping (mark 50%), which misses.", "For GaN alone, the sizes were off by these amounts: static permittivity +0 to +1% (2 values); stiffness −2 to +5% (5 values); optical permittivity +1% (1 value).", "Most alloys' measured values are films' or resonators', and laboratories differ by up to about half, so that error may not all be the method's. Strained films, GaN's piezoelectric constants and hosts other than AlN, GaN and ZnO weren't checked against measurements.", "Against denser k-meshes, in three alloys, the semilocal permittivities, stiffnesses and e33 moved by 0.2% at most, and the shears' e by under 2%.", "In 8 polar cells VASP, along our DFT code's patterns of shifts, differed on average by 12.6% in the ions' part of ε33, 1.2% in e33 and 0.3% in C33.", "In 12 nitride alloys, the standard deviation between two or three quasi-random arrangements was 0 to 8% in e33, 1 to 12% in d33f and 0 to 5% in ε33."], "phases": {"wurtzite": {"static_permittivity_33": {"r²SCAN+rVV10": 11.4, "r²SCAN": 11.5, "PBEsol": 12.05, "LDA": 11.58}, "static_permittivity_11": {"r²SCAN+rVV10": 9.98, "r²SCAN": 10.03, "PBEsol": 10.54, "LDA": 10.18}, "optical_permittivity_33": {"r²SCAN+rVV10": 5.8, "r²SCAN": 5.79, "PBEsol": 6.31, "LDA": 6.13}, "optical_permittivity_11": {"r²SCAN+rVV10": 5.59, "r²SCAN": 5.58, "PBEsol": 6.07, "LDA": 5.91}, "e33_C_per_m2": {"r²SCAN+rVV10": 0.88, "r²SCAN": 0.81, "PBEsol": 0.85, "LDA": 0.92}, "e31_C_per_m2": {"r²SCAN+rVV10": -0.57, "r²SCAN": -0.54, "PBEsol": -0.56, "LDA": -0.59}, "e15_C_per_m2": {"r²SCAN+rVV10": -0.38, "r²SCAN": -0.35, "PBEsol": -0.36, "LDA": -0.39}, "d33f_pm_per_V": {"r²SCAN+rVV10": 2.49, "r²SCAN": 2.33, "PBEsol": 2.55, "LDA": 2.59}, "e31f_C_per_m2": {"r²SCAN+rVV10": -0.86, "r²SCAN": -0.8, "PBEsol": -0.83, "LDA": -0.9}, "thickness_coupling_kt2_percent": {"r²SCAN+rVV10": 2.1, "r²SCAN": 1.8, "PBEsol": 2.0, "LDA": 2.3}, "C33_GPa": {"r²SCAN+rVV10": 353, "r²SCAN": 349, "PBEsol": 332, "LDA": 355}, "C11_GPa": {"r²SCAN+rVV10": 332, "r²SCAN": 330, "PBEsol": 314, "LDA": 334}, "C12_GPa": {"r²SCAN+rVV10": 147, "r²SCAN": 143, "PBEsol": 139, "LDA": 150}, "C13_GPa": {"r²SCAN+rVV10": 114, "r²SCAN": 110, "PBEsol": 109, "LDA": 118}, "C44_GPa": {"r²SCAN+rVV10": 82, "r²SCAN": 83, "PBEsol": 77, "LDA": 81}, "sound_speed_along_c_km_per_s": {"r²SCAN+rVV10": 7.46, "r²SCAN": 7.43, "PBEsol": 7.25, "LDA": 7.4}, "gap_eV": {"r²SCAN+rVV10": 2.35, "r²SCAN": 2.35, "PBEsol": 1.89, "LDA": 2.09, "HSE06": 3.26}, "lattice_constants_A": {"r²SCAN+rVV10": [3.203, 5.254], "r²SCAN": [3.21, 5.265], "PBEsol": [3.207, 5.262], "LDA": [3.177, 5.216]}, "what_explains_them_in_r²SCAN+rVV10": {"c_over_a": 1.641, "mean_u": 0.3761, "least_and_most_buckling_of_a_column_A": [0.5, 0.71], "volume_per_cation_site_A3": 23.33, "density_g_per_cm3": 6.477, "by_element": {"Ga": {"coordination": 4.0, "bond_A": 1.944, "bader_charge_e": 1.66, "born_charge_11_33_e": [2.65, 2.78], "shift_against_N_pm_per_MV_per_cm": 0.24, "shift_against_N_pm_per_percent_of_strain": 0.69}, "Gd": {"coordination": 4.0, "bond_A": 2.217, "bader_charge_e": 1.9, "born_charge_11_33_e": [3.21, 3.42], "shift_against_N_pm_per_MV_per_cm": 0.4, "shift_against_N_pm_per_percent_of_strain": 3.21}, "N": {"coordination": 3.8, "bond_A": 1.952, "bader_charge_e": -1.68, "born_charge_11_33_e": [-2.69, -2.84]}}, "mean_stress_in_the_plane_GPa": -4.0, "effective_polar_frequency_11_33_per_cm": [544, 508], "ions'_part_of_the_permittivity_33": {"linear": 5.6, "between fields of ±1 MV/cm": 5.6}, "with_the_ions_clamped": {"e33_C_per_m2": -0.93, "C33_GPa": 437}, "ions'_part_of_e33_C_per_m2": {"linear": 1.8, "between strains of ±0.5%": 1.8}}}}, "changes": {"from": "GaN with Gd on 8.33% of the cation sites, as a (0001) film at 0% biaxial strain", "the wurtzite phase's static permittivity along c": {"r²SCAN+rVV10": -0.21, "r²SCAN": -0.21, "PBEsol": -0.26, "LDA": -0.25, "methods_agree_on_the_sign": "yes"}, "the wurtzite phase's e33, in C/m²": {"r²SCAN+rVV10": -0.16, "r²SCAN": -0.17, "PBEsol": -0.17, "LDA": -0.17, "methods_agree_on_the_sign": "yes"}, "the wurtzite phase's d33 with its plane clamped, in pm/V": {"r²SCAN+rVV10": -0.62, "r²SCAN": -0.61, "PBEsol": -0.69, "LDA": -0.65, "methods_agree_on_the_sign": "yes"}, "the wurtzite phase's thickness coupling kt², in %": {"r²SCAN+rVV10": -1.0, "r²SCAN": -0.9, "PBEsol": -1.0, "LDA": -1.0, "methods_agree_on_the_sign": "yes"}, "the wurtzite phase's C33, in GPa": {"r²SCAN+rVV10": 17, "r²SCAN": 17, "PBEsol": 16, "LDA": 17, "methods_agree_on_the_sign": "yes"}}, "r²SCAN+rVV10_structure_of_the_wurtzite_phase": {"cell_A": [[9.608, 0.0, 0.0], [0.0, 11.094, 0.0], [0.0, 0.0, 10.508]], "fractional_positions": {"Ga": "0.9987 0.0024 0.0001; 0.1647 0.2506 0.9985; 0.0018 0.1673 0.2505; 0.1580 0.4152 0.2461; 0.9940 0.9996 0.5000; 0.1596 0.2517 0.4998; 0.9996 0.1672 0.7492; 0.1627 0.4181 0.7544; 0.9977 0.5008 0.9998; 0.1639 0.7495 0.0004; 0.0025 0.6674 0.2500; 0.1600 0.9158 0.2451; 0.9929 0.4983 0.5011; 0.1582 0.7540 0.4998; 0.0009 0.6649 0.7496; 0.1613 0.9154 0.7570; 0.3319 0.0003 0.0018; 0.5005 0.2465 0.0063; 0.3290 0.1722 0.2463; 0.5066 0.4080 0.2477; 0.5072 0.2446 0.4936; 0.3300 0.1604 0.7541; 0.3303 0.5024 0.0107; 0.4960 0.7525 0.9940; 0.3285 0.6785 0.2475; 0.5011 0.9210 0.2435; 0.5058 0.7540 0.5073; 0.3273 0.6709 0.7530; 0.5012 0.9169 0.7560; 0.6688 0.0009 0.9991; 0.8337 0.2491 0.9996; 0.6705 0.1636 0.2495; 0.8368 0.4103 0.2508; 0.6754 0.9969 0.4987; 0.8336 0.2486 0.4992; 0.6688 0.1583 0.7476; 0.8392 0.4151 0.7513; 0.6695 0.4970 0.0024; 0.8385 0.7534 0.9960; 0.8392 0.9212 0.2491; 0.6779 0.4980 0.5046; 0.8361 0.7505 0.5064; 0.6719 0.6699 0.7513; 0.8364 0.9174 0.7506", "Gd": "0.3348 0.9998 0.4956; 0.5009 0.4090 0.7535; 0.3301 0.5034 0.4814; 0.6658 0.6707 0.2498", "N": "0.0007 0.0055 0.1849; 0.1637 0.2518 0.1831; 0.9981 0.1636 0.4380; 0.1388 0.4075 0.4278; 0.0005 0.0018 0.6877; 0.1673 0.2506 0.6890; 0.9996 0.1674 0.9354; 0.1658 0.4179 0.9423; 0.9961 0.5021 0.1854; 0.1626 0.7503 0.1847; 0.9975 0.6631 0.4383; 0.1428 0.9110 0.4279; 0.0004 0.4990 0.6880; 0.1626 0.7531 0.6876; 0.0005 0.6654 0.9351; 0.1639 0.9164 0.9432; 0.3294 0.0035 0.1927; 0.5016 0.2427 0.1898; 0.3303 0.1907 0.4282; 0.5264 0.4071 0.4353; 0.3292 0.9939 0.7085; 0.4987 0.2211 0.6763; 0.3327 0.1680 0.9409; 0.4962 0.4163 0.9643; 0.3331 0.5024 0.2034; 0.4799 0.7629 0.1742; 0.3337 0.6984 0.4314; 0.5262 0.9084 0.4265; 0.3161 0.5096 0.6930; 0.4991 0.7504 0.6947; 0.3301 0.6666 0.9395; 0.5011 0.9200 0.9404; 0.6705 0.9997 0.1844; 0.8360 0.2463 0.1866; 0.6726 0.1607 0.4353; 0.8346 0.4130 0.4369; 0.6692 0.9937 0.6866; 0.8319 0.2488 0.6870; 0.6665 0.1675 0.9358; 0.8342 0.4147 0.9370; 0.6718 0.4816 0.1839; 0.8544 0.7622 0.1788; 0.6690 0.6649 0.4615; 0.8355 0.9131 0.4365; 0.6867 0.5077 0.6880; 0.8382 0.7528 0.6922; 0.6676 0.6669 0.9425; 0.8342 0.9193 0.9357"}}, "run_times": ["one phase's search with PET-MAD, and its r²SCAN+rVV10 relaxations in our DFT code (96 atoms): 164 s on 4 vCPUs (AMD EPYC).", "one phase's search with PET-MAD, and its r²SCAN+rVV10 relaxations in our DFT code (96 atoms): 156 s on 8 vCPUs (AMD EPYC).", "one phase's r²SCAN+rVV10 relaxations in our DFT code as a clamped film, with starts and steps from PET-MAD (96 atoms): 158 s on 8 vCPUs (AMD EPYC).", "r²SCAN+rVV10 relaxations and responses to fields and strains, for 1 phase, in our DFT code (96 atoms): 4,383 s on 16 vCPUs (AMD EPYC).", "the phases relaxed again in r²SCAN, in our DFT code, with steps from PET-MAD (96 atoms): 178 s on 8 vCPUs (AMD EPYC 9755).", "r²SCAN relaxations and responses to fields and strains, for 1 phase, in our DFT code (96 atoms): 3,254 s on 16 vCPUs (AMD EPYC).", "the phases relaxed again in PBEsol, in our DFT code, with steps from PET-MAD (96 atoms): 143 s on 8 vCPUs (Intel Xeon).", "PBEsol relaxations and responses to fields and strains, for 1 phase, in our DFT code (96 atoms): 5,745 s on 16 vCPUs (Intel Xeon).", "the phases relaxed again in LDA, in our DFT code, with steps from PET-MAD (96 atoms): 84 s on 8 vCPUs (AMD EPYC).", "LDA relaxations and responses to fields and strains, for 1 phase, in our DFT code (96 atoms): 62 s on one H100.", "HSE06 single points in our DFT code, with a search for lower electronic states (96 atoms): 371 s on 16 vCPUs (Intel Xeon)."]}